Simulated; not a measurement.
{"formula": "HfMnSb2", "space_group": "P-3m1", "property": "surface energy and work function", "of": {"face": "(1 0 -1 0)", "termination": "Sb, with HfMn at 1.18 Å beneath it as cut"}, "method": {"name": "r²SCAN on a slab", "program": "dft", "known_error": "In our r²SCAN tests on four faces of Fe and Ni, work functions were 0.25 to 1.0 eV too low, and Fe's mean surface energy matched measurement; other magnets' are untested."}, "notes": ["The slab was started in the crystal's magnetic order, and no other was tried at the face.", "The surface stress is rough: in our test on one face of a metal, it went from 0.8 to 1.9 N/m with the mesh and the thickness.", "The moments are sizes, for each element's outermost atoms, however deep those lie. Each is within a sphere whose radius is about 0.4 of its atom's shortest bond, so a change in that bond at the face changes the value by that alone.", "The cut breaks 7.5 Hf–Sb (2.91 Å) and 7.5 Mn–Sb (2.81 Å) bonds per nm², for the two new faces together.", "The slab is bare and stoichiometric. A learned potential (PET-OMat) chose its cut and starting positions, from which r²SCAN relaxed it. A reconstruction may have been missed, and no other thickness was tried.", "The values leave out spin–orbit coupling.", "The remaining notes are on the crystal's structure and ground state.", "r²SCAN can give a metal moments that are too large, or that the real one lacks, and can choose the wrong order."], "values": {"surface_energy_J_per_m2": 0.94, "work_function_eV": 4.81, "tensile_surface_stress_averaged_over_directions_N_per_m": 0.8, "outer_atoms_move_out_from_slab_middle_A": {"Sb": 0.07}, "moment_within_spheres_of_topmost_atoms_μB": {"Mn": 4.15}, "their_moment_within_spheres_in_the_crystal_μB": {"Mn": 4.07}}, "structure": {"cell": {"a": 4.076, "c": 6.513}, "sites": [["Hf", "1a", 0, 0, 0], ["Mn", "1b", 0, 0, 0.5], ["Sb", "2d", "1/3", "2/3", 0.2636]], "relaxed_in": "r²SCAN", "starting_structure": "a calculated one from the Materials Cloud three-dimensional crystals database, as copied in the data set Massive Atomic Diversity", "slab": {"atoms": 12, "thickness_A": 10.6, "surface_cell": {"a": 4.08, "b": 6.51, "gamma": 90.0}}}, "ground_state": {"method": "r²SCAN", "program": "dft", "energy_above_hull_meV_per_atom": 0, "magnetic_order": "ferromagnetic"}, "run_times": {"this_property": ["The learned potential PET-OMat, first guess at the structure, which DFT may not use (4 atoms): 11 s on 4 vCPUs (AMD EPYC).", "The learned potential PET-OMat, screening and relaxations of candidate slabs, 3 runs (at most 96 atoms): from 24 s (1 face) to 85 s (12 faces) on 16 vCPUs, summing to 2.2 min.", "r²SCAN relaxation in a fixed cell (32 atoms, 25 k-points, spin-polarised, cell with vacuum, 7 steps): 3.3 min on 16 vCPUs (Intel Xeon).", "r²SCAN single point (32 atoms, 56 k-points, spin-polarised, cell with vacuum): 2.1 min on 16 vCPUs (AMD EPYC).", "r²SCAN single point (8 atoms, 1,176 k-points, spin-polarised): 6 s on one H100 GPU.", "r²SCAN single point, 4 runs (spin-polarised): from 75 s (8 atoms, 1,120 k-points) to 4.5 min (24 atoms, 112 k-points, cell with vacuum) on 4 vCPUs, summing to 10 min.", "r²SCAN relaxation in a fixed cell (24 atoms, 54 k-points, spin-polarised, cell with vacuum, 6 steps): 82 s on 16 vCPUs (AMD EPYC).", "r²SCAN relaxation in a fixed cell (12 atoms, 54 k-points, spin-polarised, cell with vacuum, 6 steps): 4 s on one H100 GPU.", "Together these used 3.1 vCPU-hours and 11 s of an H100.", "These runs were for 3 cuts of its faces together."]}}